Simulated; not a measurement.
{"formula": "GdAlO3", "space_group": "Pnma", "property": "phonon spectrum", "method": {"name": "harmonic phonons by finite displacements in r²SCAN", "program": "The DFT code for the forces and phonopy 4.13 for the interpolation, with our own scripts for the force constants and sums", "known_error": "In our tests of r²SCAN on magnetic insulators, mostly with a U, the highest optical frequency at Γ, without any longitudinal shift, was typically 1% from the measured one and at worst 35% (17 crystals), and the entropy, which lacks the spins' part, up to 22% too low (4)."}, "notes": ["The force constants are from frozen waves at 12 distinct wavevectors, on a superlattice that is at least 10 Å across.", "The LO–TO splitting is from Born charges and ε∞ found by perturbation theory with PBEsol, on the crystal as relaxed in PBEsol, so the longitudinal modes and the highest frequency are less sure than the rest.", "The sums over the modes are given whether or not the crystal survives to each temperature, and leave out anharmonicity, thermal expansion and the spins' part.", "An instability between the calculated wavevectors could be missed, as could a weak one to a uniform strain.", "The Debye temperature is that of a Debye spectrum with the same mean frequency, and can lie far from the usual one, which rests on the sound waves.", "The dispersion's lines are in the reciprocal axes of the conventional cell, and run from Γ up to the wave that doubles the primitive cell. A point with * is interpolated, which is least sure for the lowest branches, and can make a real mode imaginary. At ζ = 0 the longitudinal modes have their shift for that direction.", "Wavevectors q are in the reciprocal axes of the conventional cell.", "The remaining notes are on the crystal's structure and ground state.", "The gap in r²SCAN is typically 20 to 30% too narrow, by our tests.", "r²SCAN can choose the wrong magnetic order, or give one to a crystal that really has none."], "values": {"has_imaginary_modes": false, "highest_frequency_cm-1": 747, "optical_frequencies_at_gamma_cm-1": [96, 96, 112, 126, 129, 143, 145, 148, 175, 200, 201, 205, 213, 230, 232, 244, 257, 319, 330, 336, 352, 359, 367, 370, 383, 388, 395, 404, 410, 429, 432, 436, 436, 439, 459, 469, 471, 475, 487, 489, 492, 508, 516, 530, 547, 552, 576, 611, 618, 632, 639, 646, 662, 663, 664, 715, 746], "frequencies_at_zone_boundary_cm-1": {"q = (1/2, 0, 1/2)": [78, 78, 95, 95, 110, 110, 119, 119, 121, 121, 159, 159, 250, 250, 257, 257, 259, 259, 340, 340, 347, 347, 348, 348, 354, 354, 363, 363, 375, 375, 408, 408, 419, 419, 420, 420, 442, 442, 444, 444, 476, 476, 536, 536, 542, 542, 576, 576, 605, 605, 633, 633, 639, 639, 666, 666, 666, 666, 714, 714], "q = (0, 1/2, 0)": [80, 80, 84, 84, 120, 120, 124, 124, 139, 139, 145, 145, 210, 210, 224, 224, 238, 238, 272, 272, 300, 300, 337, 337, 370, 370, 375, 375, 395, 395, 424, 424, 429, 429, 446, 446, 455, 455, 465, 465, 477, 477, 529, 529, 536, 536, 539, 539, 556, 556, 616, 616, 627, 627, 650, 650, 718, 718, 741, 741], "q = (0, 0, 1/2)": [89, 89, 98, 98, 103, 103, 123, 123, 135, 135, 145, 145, 235, 235, 241, 241, 275, 275, 281, 281, 292, 292, 329, 329, 351, 351, 363, 363, 390, 390, 429, 429, 445, 445, 447, 447, 453, 453, 473, 473, 486, 486, 492, 492, 528, 528, 556, 556, 576, 576, 611, 611, 632, 632, 633, 633, 727, 727, 738, 738], "q = (1/2, 1/2, 1/2)": [91, 91, 91, 91, 111, 111, 111, 111, 142, 142, 142, 142, 273, 273, 273, 273, 295, 295, 295, 295, 313, 313, 313, 313, 372, 372, 372, 372, 387, 387, 387, 387, 424, 424, 424, 424, 478, 478, 478, 478, 488, 488, 488, 488, 551, 551, 551, 551, 620, 620, 620, 620, 632, 632, 632, 632, 710, 710, 710, 710], "q = (1/2, 0, 0)": [92, 92, 98, 98, 107, 107, 129, 129, 135, 135, 136, 136, 241, 241, 245, 245, 273, 273, 274, 274, 308, 308, 335, 335, 368, 368, 378, 378, 380, 380, 434, 434, 440, 440, 448, 448, 455, 455, 486, 486, 486, 486, 494, 494, 532, 532, 565, 565, 586, 586, 603, 603, 613, 613, 632, 632, 723, 723, 732, 732], "q = (1/2, 1/2, 0)": [94, 94, 94, 94, 109, 109, 109, 109, 138, 138, 138, 138, 243, 243, 243, 243, 258, 258, 258, 258, 341, 341, 341, 341, 367, 367, 367, 367, 415, 415, 415, 415, 432, 432, 432, 432, 479, 479, 479, 479, 493, 493, 493, 493, 568, 568, 568, 568, 582, 582, 582, 582, 598, 598, 598, 598, 739, 739, 739, 739], "q = (0, 1/2, 1/2)": [94, 94, 103, 103, 111, 111, 118, 118, 126, 126, 135, 135, 228, 228, 248, 248, 271, 271, 272, 272, 299, 299, 312, 312, 366, 366, 371, 371, 398, 398, 428, 428, 431, 431, 442, 442, 471, 471, 473, 473, 485, 485, 489, 489, 555, 555, 570, 570, 571, 571, 583, 583, 614, 614, 619, 619, 740, 740, 745, 745]}, "dispersion_cm-1": {"(ζ, 0, 0)": {"ζ = 0": [0, 0, 0, 96, 96, 112, 126, 131, 143, 145, 148, 175, 200, 205, 213, 230, 232, 244, 257, 271, 319, 332, 336, 352, 359, 367, 373, 383, 388, 395, 404, 410, 429, 432, 436, 439, 459, 469, 471, 475, 487, 489, 492, 508, 516, 530, 543, 552, 576, 595, 611, 618, 639, 646, 662, 663, 664, 714, 715, 746], "ζ = 1/4*": [56, 66, 73, 100, 114, 116, 123, 128, 137, 137, 142, 156, 211, 220, 239, 241, 244, 248, 273, 301, 311, 320, 331, 333, 360, 361, 361, 387, 393, 399, 408, 416, 436, 437, 445, 451, 465, 468, 469, 477, 486, 502, 502, 503, 517, 519, 543, 544, 579, 601, 604, 613, 625, 642, 642, 644, 699, 718, 719, 745], "ζ = 1/2": [92, 92, 98, 98, 107, 107, 129, 129, 135, 135, 136, 136, 241, 241, 245, 245, 273, 273, 274, 274, 308, 308, 335, 335, 368, 368, 378, 378, 380, 380, 434, 434, 440, 440, 448, 448, 455, 455, 486, 486, 486, 486, 494, 494, 532, 532, 565, 565, 586, 586, 603, 603, 613, 613, 632, 632, 723, 723, 732, 732]}, "(0, ζ, 0)": {"ζ = 0": [0, 0, 0, 96, 96, 112, 126, 129, 143, 145, 148, 175, 201, 205, 213, 230, 232, 244, 257, 269, 319, 330, 336, 352, 359, 367, 370, 383, 388, 395, 404, 410, 429, 432, 436, 439, 459, 469, 471, 475, 482, 489, 492, 508, 516, 530, 547, 552, 576, 599, 611, 619, 632, 639, 662, 663, 664, 715, 723, 746], "ζ = 1/4*": [48, 49, 73, 93, 100, 109, 127, 130, 139, 143, 145, 167, 199, 210, 224, 226, 236, 243, 250, 277, 312, 326, 327, 349, 360, 369, 374, 375, 386, 401, 406, 424, 429, 437, 438, 438, 456, 470, 470, 471, 481, 482, 496, 517, 526, 531, 543, 548, 568, 590, 605, 622, 629, 635, 641, 659, 697, 723, 726, 746], "ζ = 1/2": [80, 80, 84, 84, 120, 120, 124, 124, 139, 139, 145, 145, 210, 210, 224, 224, 238, 238, 272, 272, 300, 300, 337, 337, 370, 370, 375, 375, 395, 395, 424, 424, 429, 429, 446, 446, 455, 455, 465, 465, 477, 477, 529, 529, 536, 536, 539, 539, 556, 556, 616, 616, 627, 627, 650, 650, 718, 718, 741, 741]}, "(0, 0, ζ)": {"ζ = 0": [0, 0, 0, 96, 96, 112, 127, 129, 143, 145, 148, 175, 200, 201, 213, 230, 232, 244, 257, 274, 319, 330, 337, 352, 359, 367, 370, 387, 388, 395, 404, 410, 429, 432, 436, 436, 451, 469, 471, 475, 485, 487, 492, 508, 516, 530, 547, 551, 576, 611, 618, 631, 632, 639, 646, 662, 664, 715, 725, 746], "ζ = 1/4": [55, 65, 94, 100, 101, 106, 124, 128, 137, 138, 148, 156, 212, 214, 229, 233, 241, 266, 270, 288, 313, 313, 324, 326, 353, 361, 369, 377, 382, 414, 418, 427, 430, 434, 436, 449, 452, 455, 475, 475, 485, 497, 500, 502, 514, 517, 529, 570, 581, 601, 609, 619, 622, 636, 642, 645, 707, 718, 738, 746], "ζ = 1/2": [89, 89, 98, 98, 103, 103, 123, 123, 135, 135, 145, 145, 235, 235, 241, 241, 275, 275, 281, 281, 292, 292, 329, 329, 351, 351, 363, 363, 390, 390, 429, 429, 445, 445, 447, 447, 453, 453, 473, 473, 486, 486, 492, 492, 528, 528, 556, 556, 576, 576, 611, 611, 632, 632, 633, 633, 727, 727, 738, 738]}}, "density_of_states": {"bin_width_cm-1": 40, "percent_of_modes": [0, 1, 10, 8, 0, 3, 8, 5, 6, 7, 9, 9, 7, 5, 5, 9, 1, 2, 5]}, "mean_frequency_cm-1": 390, "mean_frequency_by_element_cm-1": {"Gd": 135, "Al": 430, "O": 461}, "debye_temperature_of_the_mean_frequency_K": 748, "widest_gap_cm-1": 24, "branch_groups": [{"branches": 12, "range_cm-1": [0, 175], "kinetic_energy_percent": {"Gd": 91}}, {"branches": 48, "range_cm-1": [199, 747], "kinetic_energy_percent": {"O": 74, "Al": 24}}], "zero_point_energy_meV_per_atom": 72.5, "vibrational_free_energy_meV_per_atom": {"50 K": 72, "100 K": 71, "200 K": 64, "298 K": 49, "600 K": -29, "1000 K": -187}, "vibrational_entropy_J_per_K_mol_atoms": {"50 K": 1.0, "100 K": 3.8, "200 K": 10.6, "298 K": 17.1, "600 K": 31.7, "1000 K": 43.8}, "isochoric_heat_capacity_J_per_K_mol_atoms": {"50 K": 2.4, "100 K": 6.3, "200 K": 13.8, "298 K": 18.3, "600 K": 22.9, "1000 K": 24.2}, "isochoric_specific_heat_at_298_K_J_per_g_K": 0.394, "mean_on_site_force_constant_N_per_m": {"Gd": 226, "Al": 319, "O": 223}, "rms_displacement_along_one_axis_at_298_K_Å": {"Gd": 0.062, "Al": 0.056, "O": 0.068}, "rms_displacement_along_one_axis_at_0_K_Å": {"Gd": 0.03, "Al": 0.041, "O": 0.052}, "rms_displacement_by_axis_at_298_K_Å": {"Gd": {"a": 0.065, "b": 0.061, "c": 0.062}, "Al": {"a": 0.057, "b": 0.055, "c": 0.056}, "O": {"a": 0.07, "b": 0.068, "c": 0.067}}}, "structure": {"cell": {"a": 5.307, "b": 7.444, "c": 5.247}, "sites": [["Gd", "4c", 0.0396, 0.25, 0.4911], ["Al", "4a", 0, 0, 0], ["O", "4c", 0.4849, 0.25, 0.5742], ["O", "8d", 0.2147, 0.5395, 0.7152]], "relaxed_in": "r²SCAN", "starting_structure": "a measured one from the Crystallography Open Database"}, "ground_state": {"method": "r²SCAN", "program": "dft", "energy_above_hull_meV_per_atom": 0, "magnetic_order": "antiferromagnetic"}, "notes_on_the_results": {"notes": ["The optical frequencies at Γ are without the shift of the longitudinal modes, which takes none above the highest.", "The zone's boundary is listed only where a wave doubles the cell. The softest mode there has 92% of its kinetic energy on Gd. Gd moves furthest.", "The forces are those of its calculated antiferromagnetic order at 0 K."]}, "run_times": {"this_property": ["r²SCAN single point (20 atoms, 64 k-points, spin-polarised): 32 s on 4 vCPUs (AMD EPYC).", "r²SCAN single point, 80 runs (spin-polarised): from 12 s (20 atoms, 64 k-points) to 50 s (40 atoms, 32 k-points) on 16 vCPUs, summing to 42 min.", "r²SCAN single point, 34 runs (80 atoms, 16 k-points, spin-polarised): 62 s to 3.5 min each on 16 vCPUs, summing to 70 min.", "PBEsol single point, 2 runs (20 atoms, spin-polarised): 20 s (54 k-points) and 42 s (200 k-points) on 4 vCPUs (AMD EPYC).", "PBEsol relaxation (20 atoms, 54 k-points, spin-polarised, 7 steps): 16 s on 16 vCPUs (AMD EPYC).", "PBEsol single point with band energies, 3 runs (20 atoms, 200 k-points, spin-polarised): from 18 s (bands at 21 k-points) to 37 s (bands at 81 k-points) on 16 vCPUs (AMD EPYC), summing to 73 s.", "PBEsol DFPT permittivity and Born charges with their ground state (20 atoms, 54 k-points, 96-point k-mesh for the field's response in a reduced basis, spin-polarised): 2.3 min on 16 vCPUs (AMD EPYC).", "phonopy, phonon spectrum and thermal properties from given force constants (20 atoms): 5 s on 4 vCPUs (AMD EPYC).", "phonopy, phonon density of states from given force constants (20 atoms): 3 s on 4 vCPUs (AMD EPYC).", "phonopy, phonon dispersion from given force constants (20 atoms): 2 s on 4 vCPUs (AMD EPYC).", "Together these used 31 vCPU-hours."]}}